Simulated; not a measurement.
{"formula": "NbGe", "space_group": "P2_13", "property": "electric field gradients and quadrupole couplings", "method": {"name": "r²SCAN", "program": "dft", "known_error": "In our tests on 74 crystals, 83 quadrupole couplings of various elements lay typically 10% from the measured ones, and within 25% four times in five, though small ones can be far off."}, "notes": ["The gradients are for atoms at rest. Vzz is the tensor's principal value of largest size. A coupling is the size of eQVzz/h, for the isotope's tabulated quadrupole moment Q (Stone, IAEA, INDC(NDS)-0833, 2021)."], "caution": "Some of these results are doubtful; see the notes after them.", "structure": {"cell": {"a": 5.136}, "sites": [["Nb", "4a", 0.111, 0.111, 0.111], ["Ge", "4a", 0.4033, 0.4033, 0.4033]], "relaxed_in": "r²SCAN", "starting_structure": "a calculated one from the Alexandria database"}, "values": {"sites": {"Nb": {"Vzz_1e21_V_per_m2": 1.72, "asymmetry": 0.0, "Vzz_axis": "along ⟨111⟩ (towards a neighbouring Ge)", "isotope": "93Nb", "quadrupole_coupling_size_MHz": 13.3, "highest_NQR_line_MHz": 2.22}, "Ge": {"Vzz_1e21_V_per_m2": -7.67, "asymmetry": 0.0, "isotope": "73Ge", "quadrupole_coupling_size_MHz": 36.3, "highest_NQR_line_MHz": 6.06}}}, "ground_state": {"method": "r²SCAN", "program": "dft", "energy_above_hull_meV_per_atom": 69, "magnetic_order": "none"}, "notes_on_the_results": {"notes": ["Among the atoms of Nb, Vzz lies along 4 different directions.", "By Löwdin's projections, Nb's d orbitals hold 4.31 electrons, and dxy + dx²−y² − (dxz + dyz)/2 − dz² is +0.09, with z along the axis of Vzz. These counts move charge from anions to cations, so they compare only between sites with like neighbours, and to about 0.03 electron. A positive imbalance makes Vzz more positive, but uneven p orbitals, which aren't counted, often outweigh it.", "At Ge, a coarser mesh of k-points may change the gradient by up to a quarter, or by 0.04 × 10²¹ V/m² where it is small."]}, "run_times": {"this_property": ["r²SCAN single point with electric field gradients (8 atoms, 2,916 k-points): 12 s on 16 vCPUs (AMD EPYC).", "r²SCAN single point with electric field gradients (8 atoms, 1,372 k-points): 26 s on 4 vCPUs (AMD EPYC).", "r²SCAN single point (8 atoms, 686 k-points): 15 s on 4 vCPUs (AMD EPYC).", "Together these used 5.9 vCPU-minutes."]}}